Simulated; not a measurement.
{"formula": "Ba2PtZrO6", "space_group": "Fm-3m", "property": "orbital make-up of the electronic states", "method": {"name": "r²SCAN, with Löwdin's projections of the states", "program": "our DFT code", "known_error": "In our tests on 61 crystals, our DFT code and VASP agreed within 0.05 eV on a centre and 1 point on a share nine times in ten, but another choice of orbitals often changes a share by 10 to 60% of itself, and typically moves a centre by 0.1 eV, or by 0.3 for an early metal's d and 0.7 for a metal's p."}, "notes": ["Our DFT code projects the states on free atoms' orbitals, made orthogonal by Löwdin's method, and our own script averages over energy, so counts and shares are approximate.", "A shell's centre is the mean energy of the middle 80% of its filled states, over all its element's atoms, and its marks are the means around their 10% and 90% points. Its count includes its share of the bonds, so a formally empty shell has one too.", "What a shell has below the lowest energy that is counted, as in the 2s bands of N, O and F, is left out, so its count can be short.", "Energies are from the valence-band top, and states are counted down to −12 eV, or −17 for Ba 5p. A shell may have gaps between its marks, so its centre is a mean and needn't be a level. Weight in a distant band can pull a mark far out, and the centre too.", "The shares of the highest filled and the lowest empty state are means over any states that are degenerate with them. Those within 0.3 eV can differ, since a flatter band nearby can outweigh that state.", "The rest of the states lies in shells that aren't named, such as most elements' outer s, or in no orbital, as between the atoms. Most metals' empty p shells aren't projected on, so their neighbours' counts and shares take in part of that weight.", "The empty d shell of Ba is projected on for the shares, and not for the counts.", "The d shell of Ba is wide enough to take in part of the neighbours' states, so its weight in the filled states can be too high.", "These states are calculated without spin–orbit coupling, which would split Ba 5p and Pt 5d.", "The remaining notes are on the crystal's structure and ground state.", "In our tests on compounds of Rh, Ir, Pd, Pt or Au with oxygen or a halogen, the gap in r²SCAN was typically 30 to 50% narrower than HSE06's, which may itself be too wide.", "With spin–orbit coupling a gap in r²SCAN is usually too narrow, so it needn't be nearer the real one than the gap without."], "values": {"filled_shells": {"Ba 5p": {"electrons_per_atom": 5.9, "centre_eV": -11.14, "lower_mark_eV": -11.4, "upper_mark_eV": -9.8}, "Pt 5d": {"electrons_per_atom": 7.6, "centre_eV": -3.84, "lower_mark_eV": -6.2, "upper_mark_eV": -0.3}, "Zr 4d": {"electrons_per_atom": 2.0, "centre_eV": -3.82, "lower_mark_eV": -7.0, "upper_mark_eV": -1.7}, "O 2p": {"electrons_per_atom": 5.1, "centre_eV": -2.88, "lower_mark_eV": -5.7, "upper_mark_eV": -0.9}}, "shares_within_0.3_eV_of_the_valence_band_top_percent": {"O 2p": 57, "Pt 5d": 38, "Ba 5d": 3, "the rest": 2}, "shares_within_0.3_eV_of_the_conduction_band_bottom_percent": {"Pt 5d": 48, "O 2p": 24, "Zr 4d": 16, "the rest": 13}, "shares_of_the_highest_filled_state_percent": {"O 2p": 58, "Pt 5d": 39, "Ba 5d": 2, "the rest": 1}, "shares_of_the_lowest_empty_state_percent": {"Pt 5d": 49, "O 2p": 20, "Zr 4d": 18, "the rest": 13}}, "structure": {"cell": {"a": 8.211}, "sites": [["Ba", "8c", 0.25, 0.25, 0.25], ["Pt", "4a", 0, 0, 0], ["Zr", "4b", 0.5, 0.5, 0.5], ["O", "24e", 0.2464, 0, 0]], "relaxed_in": "r²SCAN", "starting_structure": "a calculated one from the Alexandria database"}, "ground_state": {"method": "r²SCAN", "program": "our DFT code", "energy_above_hull_meV_per_atom": 0, "magnetic_order": "none"}, "notes_on_the_results": {"notes": ["The highest energy at which Ba 5p holds most of the states is −10.82 eV, and the next band begins 4.25 eV above that."]}, "run_times": {"this_property": ["Our DFT code, r²SCAN single point with density of states, 2 runs (10 atoms, 6×6×6 k-mesh, 12×12×12 k-mesh for the density of states): 5 to 8 s each on 16 vCPUs (AMD EPYC).", "Of these, the runs added for the analysis of the shells (methods run: r²SCAN) used 80 vCPU-seconds.", "Of these, the runs added for the analysis of the band edges (methods run: r²SCAN) used 2.1 vCPU-minutes.", "A calculation may also rest on runs that weren't added for it."]}}